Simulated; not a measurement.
{"formula": "Fr2AgCuF6", "space_group": "I4/mmm", "property": "refractive index and optical absorption", "method": {"name": "r²SCAN by independent particles, moved to HSE06's gap, without excitons, local fields, phonons or spin–orbit coupling", "program": "dft", "known_error": "We have no test on magnets, and in our tests on 54 other crystals with direct gaps over 1.2 eV, it missed the refractive index measured below the gap by 3% on average."}, "notes": ["The onsets share the error of HSE06's gap. In our tests on 44 magnetic insulators of 3d metals, HSE06 missed the measured gap, mostly an edge of absorption, by 0.7 eV on average, and was usually too wide.", "The remaining notes are on the crystal's structure and ground state.", "Nearly all the compounds of Fr from which the hull is built are copies of like elements' compounds, so a missing competing phase is likelier than usual.", "r²SCAN can choose the wrong magnetic order, or give one to a crystal that really has none."], "caution": "Some of these results are doubtful; see the notes after them.", "values": {"refractive_index_at_long_wavelengths": 2.13, "electronic_permittivity": 4.54, "refractive_index_at_589_nm": 3.67, "refractive_index_at_589_nm_by_polarisation": {"across c": 2.76, "along c": 5.48}, "birefringence_at_long_wavelengths": 0.291, "birefringence_at_589_nm": 2.726, "abbe_number": null, "onset_of_direct_absorption_at_1_per_μm_eV": 2.1, "onset_above_band_gap_eV": 0.24, "onset_of_direct_absorption_at_10_per_μm_eV": 2.14, "direct_absorption_at_589_nm_per_μm": 1.4, "efficiency_of_an_ideal_solar_cell_0.5_μm_thick_by_direct_absorption_percent": 18.0}, "structure": {"cell": {"a": 6.299, "c": 8.596}, "sites": [["Fr", "4d", 0, 0.5, 0.25], ["Ag", "2a", 0, 0, 0], ["Cu", "2b", 0, 0, 0.5], ["F", "4e", 0, 0, 0.2715], ["F", "8h", 0.2832, 0.2832, 0]], "relaxed_in": "r²SCAN", "starting_structure": "a guess, made by putting other elements into another crystal's structure, with its cell estimated from like compounds, by learned potentials and a fit to DFT's volumes"}, "ground_state": {"method": "r²SCAN", "program": "dft", "energy_above_hull_meV_per_atom": 0, "magnetic_order": "antiferromagnetic"}, "notes_on_the_results": {"notes": ["Every transition is moved up by 1.17 eV, which makes the least direct gap 2.02 eV, as in HSE06. The band gap in HSE06 is 1.86 eV, and without phonons nothing is absorbed between the two.", "The transition across r²SCAN's least direct gap is forbidden or nearly so: its Kane energy 2|p|²/m is under 0.01 eV. The first transition at that point whose mean Kane energy is 1 eV or more lies 0.22 eV higher.", "Some polarisation reaches 1 per μm at 2.09 eV, and at 2.24 eV all of them do, a spread of 0.16 eV. By axis, it is first reached at 2.24 eV across c and 2.09 eV along c.", "Up to 9 eV, the mean ε₂, smoothed by 0.1 eV, has peaks of 12 at 2.3 eV, 0.25 at 4.9 eV, 1.7 at 5.8 eV and 0.80 at 7.8 eV.", "Light of 589 nm lies above the direct gap, so the index there is the real part of a complex one, which we haven't tested and which can change fast with the wavelength. The mean index doesn't rise from 656 nm to 486, where it is 2.75 and 1.72, so it has no Abbe number.", "The mean indices, the absorption, its onsets and the efficiency are from n and k averaged over the three principal polarisations, whose permittivities are the eigenvalues of the complex tensor. The electronic permittivity is the mean of those eigenvalues in the static limit, and so needn't be the mean index squared. At 589 nm the three polarisations have indices of 2.76, 2.76 and 5.48, and coefficients 4πk/λ of 0.02, 0.02 and 4.3 per μm. Where the polarisations differ much, a real film or powder can be far from their mean, depending on its grains' size and orientation.", "Sunlight (AM1.5G) offers 18.0 mA/cm² above the band gap of 1.86 eV, of which a film 500 nm thick on a mirror, with no reflection at its front, absorbs 12.6 by direct transitions. With only the radiative loss of a perfect absorber with that gap, a film's efficiency would be 18.0%. That is as uncertain as the absorption near the edge.", "The shift exceeds the gap that it corrects, so the strength of the absorption near the edge is uncertain. Where that absorption is strong, the index is uncertain too, even at long wavelengths. In a magnet one shift for all transitions is crude, and those within an ion's own shell, which colour many such crystals, are missing.", "The remaining notes are on the crystal's structure and ground state.", "Without a U, the gap in r²SCAN of a compound with moments on an open d shell can be several times too narrow."]}, "run_times": {"this_property": ["HSE06 single point with band energies (20 atoms, 18 k-points, bands at 3 k-points, spin-polarised): 28 s on 32 vCPUs (Intel Xeon).", "r²SCAN single point with independent-particle optics, 2 runs (20 atoms, 256 k-points, spin-polarised): 57 s (1 k-point for the optics, 28 empty bands) and 6.9 min (69 empty bands, k·p interpolation between the k-points) on 16 vCPUs (AMD EPYC).", "Together these used 2.4 vCPU-hours."]}}